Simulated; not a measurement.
{"formula": "Ge", "space_group": "Fd-3m", "property": "Seebeck coefficient against doping and temperature", "of": {"carriers": "holes"}, "method": {"name": "Boltzmann equation at a constant relaxation time, on HSE06's bands without spin–orbit coupling, as our own script fitted them to its levels and r²SCAN's", "program": "The DFT code and BoltzTraP2 26.3.1", "known_error": "In our only tests with gaps over 1 eV in r²SCAN, on three oxides and TiCoSb, whose gaps reach 2.2 eV, it fell short of all 14 measured coefficients, typically by a third. Those tests were with spin–orbit coupling. Our checks add no k-points between the lines that a note describes, so a value can occasionally be off by several times what they show, above all where many bands cross near an edge, as in a supercell."}, "notes": ["Each mass is that of one parabolic band with as many holes and the same conductivity or Seebeck coefficient.", "While one sign of carrier conducts, the coefficient depends on how the relaxation time changes with energy, and not on its length. The second set of values has scattering in proportion to the density of states, which in doped crystals missed measurements by more, nearly always falling short, and sometimes had the wrong sign.", "Doping only moves the Fermi level in the static crystal's bands, which is crude at 10²¹ per cm³. Phonon drag and polarons are left out, and whether the crystal can be so doped or so heated isn't calculated."], "caution": "Some of these results are doubtful; see the notes after them.", "values": {"net_doping_per_cm3": [1e+18, 1e+19, 1e+20, 1e+21], "seebeck_coefficient_microvolt_per_K": {"300 K": [547, 351, 176, 87], "600 K": [686, 488, 297, 137], "900 K": [752, 557, 361, 179]}, "seebeck_coefficient_with_scattering_by_density_of_states_microvolt_per_K": {"300 K": [474, 278, 95, -15], "600 K": [585, 387, 193, 36], "900 K": [632, 460, 265, 91]}, "conductivity_over_relaxation_time_1e18_per_ohm_m_s": {"300 K": [0.06, 0.6, 5.3, 31], "600 K": [0.035, 0.35, 3.3, 24], "900 K": [0.024, 0.24, 2.3, 19]}, "undoped_seebeck_coefficient_microvolt_per_K": {"900 K": -580}, "undoped_seebeck_coefficient_with_scattering_by_density_of_states_microvolt_per_K": {"900 K": -805}, "undoped_conductivity_over_relaxation_time_1e18_per_ohm_m_s": {"900 K": 0.0026}, "undoped_carriers_of_each_sign_per_cm3": {"900 K": 1.7e+16}, "fermi_level_below_the_valence_band_top_eV": {"300 K": [-0.1, -0.04, 0.03, 0.14], "600 K": [-0.28, -0.16, -0.04, 0.1], "900 K": [-0.5, -0.32, -0.14, 0.06]}, "conductivity_mass_in_electron_masses": {"300 K": [0.47, 0.47, 0.53, 0.91], "600 K": [0.81, 0.81, 0.85, 1.2], "900 K": [1.2, 1.2, 1.2, 1.5]}, "seebeck_mass_in_electron_masses": {"300 K": [1.5, 1.5, 1.7, 3.0], "600 K": [2.2, 2.2, 2.3, 2.7], "900 K": [2.5, 2.5, 2.6, 2.7]}, "highest_power_factor_over_relaxation_time_1e10_W_per_m_K2_s": {"300 K": 23, "600 K": 46, "900 K": 62}, "doping_at_that_power_factor_per_cm3": {"300 K": 9e+20, "600 K": 7e+20, "900 K": 1e+21}, "seebeck_coefficient_at_that_power_factor_microvolt_per_K": {"300 K": 92, "600 K": 159, "900 K": 179}, "with_a_coefficient_of_at_least_100_microvolt_per_K": {"highest_power_factor_over_relaxation_time_1e10_W_per_m_K2_s": {"300 K": 23}, "doping_at_that_power_factor_per_cm3": {"300 K": 7e+20}, "seebeck_coefficient_at_that_power_factor_microvolt_per_K": {"300 K": 100}}, "gap_of_these_bands_eV": 1.43}, "structure": {"origin_choice": 2, "cell": {"a": 15.249}, "sites": [["Ge", "8a", 0.125, 0.125, 0.125], ["Ge", "32e", 0.2169, 0.2169, 0.2169], ["Ge", "96g", 0.0674, 0.0674, 0.3704]], "relaxed_in": "r²SCAN", "starting_structure": "a calculated one from the Materials Project"}, "ground_state": {"method": "r²SCAN", "program": "dft", "energy_above_hull_meV_per_atom": 45, "magnetic_order": "none"}, "notes_on_the_results": {"notes": ["The bands are r²SCAN's, corrected by a fit to HSE06's own levels at 33 k-points. Near the edges the fit misses a point that is left out of it by about 2 meV, on average.", "The bands have a gap of 1.43 eV, against a gap of 1.06 eV in r²SCAN.", "Within 0.3 eV of their top, the valence bands have maxima at L (4 valleys), at Γ (one valley, shared by 2 bands, 0.12 eV lower), at Γ (one valley, shared by 2 bands, 0.14 eV lower), at a point near k = (0.71, 0.71, 0) (one valley, 0.15 eV lower) and further off at other points. Here k is in the reciprocal axes of the conventional cell. Valleys with a barrier of under 15 meV between them count as one. Where two bands cross, the interpolation can make the crossing look like a valley.", "These bands leave out spin–orbit coupling, which in so large a cell could need more than the 108 GiB of memory that we gave a run. It would change the coefficient wherever it splits or moves a band's edge. In the DFT code's r²SCAN, the bands have a gap of 1.06 eV with it, and a gap of 1.06 eV without.", "The sums count the calculated bands' states within 1.2 eV of the band edges, with BoltzTraP2's limit on the Fermi function's argument (fd._FD_XMAX) set to 60. For the second set, our script finds the mean squared velocity at each energy in bins of 0.005 meV, on up to eight randomly shifted k-meshes.", "BoltzTraP2 interpolated the bands from 144 k-points that symmetry leaves distinct, and misses further points near the edges by about 3 meV. The crystal's lattice planes lie up to 8.8 Å apart, so each k-point near a band edge was put on a line of 16 across the zone, at right angles to those planes. As a check, the sums were repeated with lines of half as many, with other random shifts. That changes the given tables of Seebeck coefficients and conductivities by 1% or less, with a coefficient's size taken as at least 86 μV/K and at most 500.", "At 900 K and light doping, the undoped crystal's own electrons and holes shrink the second set's values. Those values then hang on the gap.", "The undoped values hang on the gap, and the coefficient above all on the assumption that electrons and holes have the same relaxation time. At 900 K they hold only for a perfect crystal, since a real one's defects can outnumber so few carriers. At 300 and 600 K so few carriers cross the gap that they aren't given.", "The highest power factor is sought among the dopings of 10¹⁷ to 10²¹ per cm³ that give the coefficient the carriers' own sign, and leave the Fermi level within 0.5 eV of the gap. At 900 K it is still rising at one of those limits. At 300 K its coefficient is under 100 μV/K in size, so the carriers' own conduction of heat would leave a poor thermoelectric.", "The remaining notes are on the crystal's structure and ground state.", "Another structure of this formula, a measured one (COD 9011999) in space group Fd-3m too but with its atoms arranged differently, lies 44 meV per atom below the crystal.", "At its size, the gap in r²SCAN is typically 20 to 40% too narrow, by our tests, and can be under half the real one."]}, "run_times": {"this_property": ["r²SCAN single point with band energies, 5 runs (34 atoms, 16 k-points): from 12 s (bands at 8 k-points) to 45 s (bands at 41 k-points) on 16 vCPUs, summing to 2.7 min.", "r²SCAN single point with band energies (34 atoms, 16 k-points, bands at 3 k-points): 24 s on 4 vCPUs (AMD EPYC).", "Gaussian-process model of a hybrid's correction to the bands, 3 runs: 1 to 2 s each on 4 vCPUs (Intel Xeon), summing to 5 s.", "HSE06 single point with band energies, 5 runs (34 atoms, 2×2×2 k-mesh, bands at 6 k-points, light settings): 36 to 63 s each on 32 vCPUs, summing to 4.0 min.", "BoltzTraP2, band interpolation and Boltzmann transport, 2 runs (34 atoms, 22 bands): 9 s (144 irreducible k-points) and 10 s (139 irreducible k-points) on 4 vCPUs (AMD EPYC).", "BoltzTraP2, band interpolation and search for valleys (34 atoms, 22 bands, 69 irreducible k-points): 2 s on 4 vCPUs (AMD EPYC).", "Together these used 2.9 vCPU-hours."]}}